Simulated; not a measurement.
{"title": "The residual resistivity of Rh (fcc) with Si on sites of Rh, 5.8 for each 100 of all its sites", "composition, at.%": {"Rh": 94.2, "Si": 5.8}, "the perfect crystal": "Rh (fcc), Fm-3m (225)", "series": ["The residual resistivity of Rh (fcc) with Si on sites of Rh", "The residual resistivity of Rh (fcc) with defects, about 6 for each 100 of all the crystal's sites", "The residual resistivity of metals with Si on sites of the host, about 6 for each 100 of all the crystal's sites"], "method": "The Kubo–Greenwood formula, summed by our own script on the levels and velocities of plane-wave PAW DFT in VASP 6.6.1, in r²SCAN, PBEsol and LDA, all on structures that PBEsol relaxed at 400 eV on 2×2×2 k-points. Each method has one self-consistent run on each cell, on 8 other inequivalent k-points, at 400 eV, with a Gaussian smearing of 0.1 eV and the PBE PAW datasets Si and Rh. The runs have no spin, and no moments were tried. A periodic cell conducts perfectly by itself, so each one's conductivity, as a mean over directions, was summed with an added scattering rate η of 0.1 to 0.5 eV (a Lorentzian's half width), and fitted to 1/(ρ + aη) + cη. The result is the cells' mean ρ, and the extrapolation is our own. The atoms are at rest, so it leaves out phonons, as well as grain boundaries, surfaces, spin–orbit coupling and localisation beyond the cell.", "structures found by": "Three supercells of different shapes each had 208 Rh sites. In each, 12 random Rh atoms were replaced by Si. Each cell was shaken and relaxed on the learned potential PET-MAD, and PBEsol then relaxed its atoms and its cell. The disorder is frozen in, and wasn't annealed. We didn't calculate whether the crystal would hold so much, or would hold it in this form, so a real film may instead have other defects, clusters or a second phase.", "our tests": "We compared about 680 of our results with about 3 defects for each 100 sites, in PBEsol, with the dilute limit by another method and program, which they needn't match exactly. In hosts with ample carriers, about 530 defects with no spin gave a median of 0.99 times that limit, with four fifths between 0.78 and 1.22 times, and all between 0.3 and 2.5. Another 70 weak scatterers, whose limit is under 5 µΩ·cm, gave 0.8 to 2.3 times, and 34 that were run with spin 0.2 to 1.9. In semimetals and other hosts with few carriers, 46 gave 0.1 to 3.3 times. That leaves out the cases that we call unresolved and ten whose guests lay in another place, and no larger amount was compared. The functionals share these errors, so their spread is no bound on them.", "lab check": "This method narrowly passed its lab check on crystals. r²SCAN (or PBEsol, for three with moments) was off by a factor of 1.32 on average, where our limit for passing is 1.35, against the measured residual resistivities of 21 crystals with 2 to 26% of vacancies or solutes. It gave 0.6 to 1.3 times the measured value, but 3.5 times for one nitride whose perfect crystal is unstable. It put in the right order all ten pairs that differ only in amount, and whose measured values differ by over 20%. None had interstitials or exchanged atoms, and none was of NiAl, TiN, Ru, Mo, Rh or Ir.", "results": {"r²SCAN": {"the residual resistivity, in µΩ·cm": 21.1, "the same from each cell alone, µΩ·cm": [20.7, 20.4, 22.0], "the same from η of 0.2 to 0.6 eV, µΩ·cm": 21.5, "the same for the perfect crystal, which should give zero, µΩ·cm": 0.3, "states at the Fermi level, per eV and atom": 1.1, "the perfect crystal's states there": 1.1}, "PBEsol": {"the residual resistivity, in µΩ·cm": 21.2, "the same from each cell alone, µΩ·cm": [20.7, 20.7, 22.1], "the same from η of 0.2 to 0.6 eV, µΩ·cm": 21.6, "the same for the perfect crystal, which should give zero, µΩ·cm": 0.3, "states at the Fermi level, per eV and atom": 1.2, "the perfect crystal's states there": 1.2}, "LDA": {"the residual resistivity, in µΩ·cm": 21.1, "the same from each cell alone, µΩ·cm": [20.6, 20.6, 22.0], "the same from η of 0.2 to 0.6 eV, µΩ·cm": 21.5, "the same for the perfect crystal, which should give zero, µΩ·cm": 0.3, "states at the Fermi level, per eV and atom": 1.2, "the perfect crystal's states there": 1.2}}, "the methods' range, as % of their mean": 0, "the resistivity over the number of defects for each 100 of all the sites, µΩ·cm": {"r²SCAN": 3.7, "PBEsol": 3.7, "LDA": 3.7}, "each element's rough share of the states at the Fermi level within the atoms' spheres, in r²SCAN, %": {"Rh": 100, "Si": 0}, "the relaxed cells, in PBEsol": {"density, g/cm³": 12.2, "the perfect crystal's density, g/cm³": 12.7, "swelling over the perfect crystal with as many sites, % by volume (unsure by 0.5 points or more)": -0.5, "the largest principal strain of any cell against the perfect crystal, at equal volumes, % (unsure by up to 2 points)": 0.2, "rms move of the atoms from their sites, Å": 0.04, "shortest and typical distance from an atom of the first element to the nearest of the second, Å": {"Si–Si": [2.9, 3.49], "Si–Rh": [2.45, 2.58], "Rh–Rh": [2.57, 2.64]}}, "the first cell": {"vectors, Å": [[3.771, -9.415, 9.427], [3.763, -7.532, -11.31], [13.191, 5.652, 0.005]], "atoms, Å": [["Si", 16.96, -11.31, -1.87], ["Si", 9.44, -7.55, -5.65], ["Si", 11.21, -11.18, -0.13], ["Si", 15.07, -7.54, -0.02], ["Si", 13.32, -11.18, 1.98], ["Si", 7.42, -3.89, -7.42], ["Si", 5.62, -9.41, -3.76], ["Si", 15.08, -0.01, -3.78], ["Si", 15.06, 0.01, 0.02], ["Si", 7.54, -1.88, -1.88], ["Si", 7.46, -3.77, 3.68], ["Si", 9.52, -3.77, 5.77], ["Rh", 16.94, -3.77, -9.42], ["Rh", 16.95, -5.66, -7.54], ["Rh", 16.97, -7.52, -5.65], ["Rh", 15.09, -11.31, -3.75], ["Rh", 16.96, -9.42, -3.75], ["Rh", 18.84, -7.54, -3.76], ["Rh", 15.07, -13.17, -1.85], ["Rh", 18.82, -9.43, -1.87], ["Rh", 11.29, -5.64, -9.42], ["Rh", 13.18, -3.75, -9.43], ["Rh", 15.05, -1.88, -9.43], ["Rh", 9.43, -9.42, -7.53], ["Rh", 11.29, -7.56, -7.51], ["Rh", 13.18, -5.66, -7.53], ["Rh", 15.06, -3.78, -7.55], ["Rh", 9.42, -11.31, -5.65], ["Rh", 11.38, -9.56, -5.71], ["Rh", 13.19, -7.55, -5.67], ["Rh", 15.07, -5.65, -5.64], ["Rh", 16.97, -3.77, -5.64], ["Rh", 9.42, -13.19, -3.76], ["Rh", 11.32, -11.3, -3.75], ["Rh", 13.2, -9.42, -3.77], ["Rh", 15.07, -7.55, -3.77], ["Rh", 16.97, -5.63, -3.76], ["Rh", 9.41, -15.06, -1.87], ["Rh", 11.31, -13.19, -1.86], ["Rh", 13.17, -11.3, -1.85], ["Rh", 15.09, -9.42, -1.88], ["Rh", 16.94, -7.53, -1.86], ["Rh", 15.07, -11.29, 0.0], ["Rh", 16.94, -9.41, 0.0], ["Rh", 18.85, -7.54, 0.01], ["Rh", 5.64, -7.54, -9.42], ["Rh", 7.53, -5.65, -9.4], ["Rh", 9.13, -3.49, -9.13], ["Rh", 5.66, -9.41, -7.54], ["Rh", 7.56, -7.53, -7.5], ["Rh", 9.43, -5.67, -7.53], ["Rh", 11.29, -3.77, -7.55], ["Rh", 13.18, -1.88, -7.53], ["Rh", 15.07, 0.0, -7.53], ["Rh", 5.65, -11.29, -5.64], ["Rh", 7.54, -9.42, -5.65], ["Rh", 11.29, -5.66, -5.66], ["Rh", 13.19, -3.77, -5.66], ["Rh", 15.06, -1.88, -5.64], ["Rh", 7.5, -11.27, -3.78], ["Rh", 9.43, -9.4, -3.82], ["Rh", 11.27, -7.54, -3.84], ["Rh", 13.19, -5.66, -3.77], ["Rh", 15.07, -3.77, -3.77], ["Rh", 7.53, -13.18, -1.88], ["Rh", 9.41, -11.3, -1.88], ["Rh", 11.3, -9.4, -1.9], ["Rh", 13.21, -7.52, -1.87], ["Rh", 15.08, -5.65, -1.87], ["Rh", 16.97, -3.76, -1.89], ["Rh", 7.52, -15.08, 0.01], ["Rh", 9.46, -13.16, 0.03], ["Rh", 13.22, -9.39, -0.01], ["Rh", 16.95, -5.66, 0.0], ["Rh", 15.08, -9.38, 1.87], ["Rh", 16.97, -7.51, 1.89], ["Rh", 3.75, -7.55, -7.52], ["Rh", 5.66, -5.66, -7.54], ["Rh", 5.64, -7.57, -5.64], ["Rh", 7.53, -5.68, -5.64], ["Rh", 9.38, -3.75, -5.72], ["Rh", 11.3, -1.89, -5.66], ["Rh", 13.2, 0.01, -5.64], ["Rh", 7.52, -7.55, -3.77], ["Rh", 9.42, -5.65, -3.79], ["Rh", 11.3, -3.78, -3.77], ["Rh", 13.22, -1.85, -3.76], ["Rh", 5.66, -11.29, -1.9], ["Rh", 7.53, -9.41, -1.9], ["Rh", 9.42, -7.53, -1.9], ["Rh", 11.32, -5.68, -1.91], ["Rh", 13.17, -3.76, -1.89], ["Rh", 15.07, -1.85, -1.88], ["Rh", 7.54, -11.29, 0.0], ["Rh", 9.43, -9.41, 0.01], ["Rh", 11.31, -7.53, 0.01], ["Rh", 13.21, -5.67, 0.0], ["Rh", 15.06, -3.77, 0.01], ["Rh", 7.54, -13.19, 1.89], ["Rh", 9.48, -11.34, 1.87], ["Rh", 11.37, -9.52, 1.83], ["Rh", 13.2, -7.53, 1.87], ["Rh", 15.08, -5.66, 1.87], ["Rh", 16.97, -3.77, 1.89], ["Rh", 13.19, -9.4, 3.78], ["Rh", 15.08, -7.52, 3.78], ["Rh", 16.96, -5.65, 3.77], ["Rh", 3.75, -5.66, -5.64], ["Rh", 5.64, -3.77, -5.64], ["Rh", 7.56, -1.91, -5.69], ["Rh", 3.76, -7.53, -3.76], ["Rh", 5.65, -5.65, -3.77], ["Rh", 7.53, -3.75, -3.76], ["Rh", 9.4, -1.89, -3.76], ["Rh", 11.3, 0.01, -3.77], ["Rh", 13.21, 1.87, -3.76], ["Rh", 5.64, -7.55, -1.89], ["Rh", 7.53, -5.65, -1.89], ["Rh", 9.41, -3.75, -1.89], ["Rh", 11.31, -1.88, -1.9], ["Rh", 13.2, 0.01, -1.88], ["Rh", 5.66, -9.42, 0.0], ["Rh", 7.53, -7.53, -0.01], ["Rh", 9.43, -5.65, -0.01], ["Rh", 11.3, -3.77, -0.01], ["Rh", 13.2, -1.87, -0.01], ["Rh", 5.67, -11.29, 1.89], ["Rh", 7.55, -9.4, 1.89], ["Rh", 9.43, -7.52, 1.89], ["Rh", 11.3, -5.65, 1.9], ["Rh", 13.19, -3.77, 1.88], ["Rh", 15.08, -1.87, 1.87], ["Rh", 7.55, -11.3, 3.77], ["Rh", 9.45, -9.42, 3.76], ["Rh", 11.3, -7.52, 3.77], ["Rh", 13.19, -5.65, 3.77], ["Rh", 15.08, -3.76, 3.78], ["Rh", 13.2, -7.53, 5.66], ["Rh", 15.07, -5.63, 5.67], ["Rh", 16.97, -3.76, 5.66], ["Rh", 1.89, -3.78, -5.63], ["Rh", 3.74, -3.79, -3.76], ["Rh", 5.67, -1.87, -3.74], ["Rh", 7.53, -0.01, -3.75], ["Rh", 3.73, -5.66, -1.88], ["Rh", 5.66, -3.76, -1.88], ["Rh", 9.41, 0.0, -1.89], ["Rh", 11.32, 1.9, -1.88], ["Rh", 13.19, 3.76, -1.88], ["Rh", 3.76, -7.53, -0.01], ["Rh", 5.66, -5.65, 0.01], ["Rh", 7.54, -3.75, -0.02], ["Rh", 9.42, -1.89, -0.03], ["Rh", 11.3, 0.01, 0.01], ["Rh", 13.23, 1.86, 0.0], ["Rh", 5.66, -7.54, 1.89], ["Rh", 7.54, -5.64, 1.9], ["Rh", 9.42, -3.76, 1.88], ["Rh", 11.31, -1.88, 1.89], ["Rh", 13.21, 0.0, 1.87], ["Rh", 5.65, -9.42, 3.77], ["Rh", 7.55, -7.51, 3.77], ["Rh", 9.36, -5.52, 3.83], ["Rh", 11.31, -3.76, 3.78], ["Rh", 13.18, -1.87, 3.77], ["Rh", 15.09, 0.0, 3.76], ["Rh", 5.67, -11.29, 5.65], ["Rh", 7.55, -9.4, 5.66], ["Rh", 9.42, -7.52, 5.65], ["Rh", 11.3, -5.64, 5.66], ["Rh", 13.19, -3.76, 5.66], ["Rh", 15.07, -1.88, 5.65], ["Rh", 11.31, -7.52, 7.55], ["Rh", 13.19, -5.64, 7.57], ["Rh", 15.06, -3.76, 7.56], ["Rh", 1.89, -3.79, -1.89], ["Rh", 3.77, -1.89, -1.88], ["Rh", 5.65, 0.02, -1.87], ["Rh", 3.74, -3.79, -0.01], ["Rh", 5.67, -1.88, -0.02], ["Rh", 7.53, -0.01, -0.02], ["Rh", 9.42, 1.89, 0.01], ["Rh", 11.29, 3.79, 0.0], ["Rh", 3.76, -5.66, 1.86], ["Rh", 5.65, -3.78, 1.87], ["Rh", 7.54, -1.9, 1.89], ["Rh", 9.43, 0.0, 1.87], ["Rh", 11.31, 1.89, 1.88], ["Rh", 3.77, -7.54, 3.76], ["Rh", 5.66, -5.64, 3.78], ["Rh", 9.42, -1.92, 3.76], ["Rh", 11.3, 0.01, 3.78], ["Rh", 5.65, -7.53, 5.65], ["Rh", 7.54, -5.61, 5.66], ["Rh", 11.3, -1.9, 5.66], ["Rh", 5.66, -9.42, 7.54], ["Rh", 7.53, -7.52, 7.55], ["Rh", 9.43, -5.65, 7.55], ["Rh", 1.89, -1.88, 0.0], ["Rh", 3.78, 0.01, 0.0], ["Rh", 5.65, 1.9, 0.05], ["Rh", 1.89, -3.77, 1.88], ["Rh", 3.77, -1.88, 1.9], ["Rh", 5.66, 0.0, 1.88], ["Rh", 3.78, -3.77, 3.77], ["Rh", 3.77, -5.66, 5.66], ["Rh", 3.77, -7.53, 7.55], ["Rh", 0.01, 0.0, 0.0]]}, "run_times": ["relaxations with the learned potential PET-MAD, and not DFT, 4 runs (208 atoms): 39 to 55 s each on 4 vCPUs (AMD EPYC).", "PBEsol relaxation, in VASP, 4 runs (208 atoms): 1,520 to 6,398 s each on 32 vCPUs (AMD EPYC, Intel Xeon).", "r²SCAN single point with optical matrix elements, in VASP, 6 runs (208 atoms): 2,583 to 6,405 s each on 32 vCPUs (AMD EPYC).", "PBEsol single point with optical matrix elements, in VASP, 6 runs (208 atoms): 1,540 to 3,723 s each on 32 vCPUs (AMD EPYC, Intel Xeon).", "LDA single point with optical matrix elements, in VASP, 6 runs (208 atoms): 1,987 to 5,920 s each on 32 vCPUs (AMD EPYC)."]}